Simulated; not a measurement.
{"formula": "BaGaCr2O8", "space_group": "P-3", "property": "magnetic ground state among collinear orders", "method": {"name": "r²SCAN+U (U = 1 eV on Cr)", "program": "dft", "known_error": "On oxides and halides with a U in our tests, it told rightly whether a magnet has a net moment or is an antiferromagnet in 158 of 184, missed measured ordered moments by 0.3 μB on average, and gave an order to 10 of 11 that really have none. Its competing phases and elements may have used any of our builds. Put on one zero, their energies agreed within 0.13 meV per atom in nine of ten, but about one magnetic run in fifty ended in another state."}, "notes": ["The moments are spins alone, and a site's is that within a sphere whose radius is about 0.4 of its atom's shortest bond.", "The polarisation is averaged over about 0.1 eV."], "caution": "Some of these results are doubtful; see the notes after them.", "values": {"magnetic_order": "ferromagnetic", "kind_of_order_is_decided_in_this_method": true, "net_moment_μB_per_formula_unit": 1.0, "magnetisation_T": 0.069, "site_moments_μB": {"Cr": 0.44}, "spin_polarisation_at_fermi_level_percent": 100, "whole_band_gap_of_the_insulating_spin_eV": 3.36, "list_of_orders": [{"order": "parallel spins", "energy_meV_per_magnetic_atom": 0}, {"order": "spins opposed in all of the Cr–Cr pairs at 4.45 Å, none at 4.50 Å and none at 4.94 Å", "energy_meV_per_magnetic_atom": 7.5}, {"order": "spins opposed in none of the Cr–Cr pairs at 4.45 Å, all at 4.50 Å and all at 4.94 Å", "energy_meV_per_magnetic_atom": 7.6}, {"order": "spins opposed in all of the Cr–Cr pairs at 4.45 Å, all at 4.50 Å and all at 4.94 Å", "energy_meV_per_magnetic_atom": 8.6}]}, "structure": {"cell": {"a": 5.167, "c": 7.332}, "sites": [["Ba", "1a", 0, 0, 0], ["Ga", "1b", 0, 0, 0.5], ["Cr", "2d", "1/3", "2/3", 0.2707], ["O", "2d", "1/3", "2/3", 0.0472], ["O", "6g", 0.067, 0.3263, 0.3364]], "relaxed_in": "r²SCAN+U (U = 1 eV on Cr)", "starting_structure": "a calculated one from the Alexandria database"}, "ground_state": {"method": "r²SCAN+U", "program": "dft", "energy_above_hull_meV_per_atom": 93}, "notes_on_the_results": {"notes": ["By their coarse meshes of k-points, the list's energies can be several meV off.", "This is the lowest state found from 22 collinear starts. The list's distances and energies, per Cr, are from rougher runs with fewer k-points, on the structure relaxed from parallel spins. With the full k-points, and relaxed only where that promised a gain, the best other state lies 7.4 meV per Cr higher. The list leaves out further states, from +8.9 up.", "In its magnetic order, a distortion strains the crystal by up to 0.6% and shifts atoms by up to 0.07 Å, which is averaged out in the structure that is given.", "The electrons with a U may settle in several states, and this is the lowest that a search found in this cell. A run that starts from free atoms' orbitals, with high parallel spins, ends instead in another metallic state. That lies 4 meV per atom above the lowest state that a search of the orbitals finds, with both on a starting guess that a learned potential had relaxed and DFT hadn't.", "The ground state's Fermi level lies about 0.3 eV above a gap of about 2.3 eV, with 1 electron between them for every 12 atoms. It is a half-metal, with its gap in the minority spin.", "The crystal comes out as a metal with its U, which suits insulators: a U favours moments, and an order of charges or orbitals that would open a gap can be missed."]}}